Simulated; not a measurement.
{"formula": "Ho6MnBi2", "space_group": "P-62m", "property": "magnetic ground state among collinear orders", "method": {"name": "r²SCAN+rVV10", "program": "our DFT code", "known_error": "On metals of V to Ni other than oxides and halides in our tests, it told rightly whether a magnet has a net moment or is an antiferromagnet in 82 of 96, made strong magnets' net moments 14% too large on average, and gave moments to 13 of 22 that have no magnetic order. Its competing phases and elements may have used one too. Put on one zero, their energies agreed within 0.13 meV per atom in nine of ten, but about one magnetic run in fifty ended in another state."}, "notes": ["The moments are spins alone, and a site's is that within a sphere whose radius is about 0.4 of its atom's shortest bond.", "A label such as Ho1 counts that element's sites, in the structure's order.", "The values with spin–orbit coupling rest on a further run, with no atom moved and the spins started along c. All the others leave it out. That run, and the one without it on the same k-points, are VASP's in r²SCAN, since our DFT code can't add it with our PAW files that hold 4f electrons in the core. VASP's hold them there too.", "Moments that are too large can reverse the polarisation's sign, as they do in iron.", "Ho is calculated as trivalent, with its 4f electrons held in the core, so their moment and levels are left out. Its PAW file is pslibrary's, regenerated with an added f projector that was set by agreement with VASP.", "In our tests, without rVV10, r²SCAN made most magnetic metals' net moments too large, a few by over half. A weak moment can be several times too large, and even a large one may not be real.", "The ground state's values with spin–orbit coupling are our DFT code's without it, plus the changes that VASP finds in r²SCAN, since our DFT code can't add it with our PAW files that hold 4f electrons in the core."], "caution": "Some of these results are doubtful; see the notes after them.", "values": {"magnetic_order_without_4f_moments": "ferrimagnetic", "kind_of_order_is_decided_in_this_method": true, "net_moment_without_4f_moments_μB_per_formula_unit": 1.1, "magnetisation_without_4f_moments_T": 0.051, "site_moments_without_4f_moments_μB": {"Ho1": 0.36, "Ho2": 0.3, "Mn": -3.68}, "spin_polarisation_at_fermi_level_percent_without_4f_moments": -5, "with_spin_orbit": {"sizes_of_spin_moments_without_4f_moments_μB": {"Ho": 0.33, "Mn": 3.66}, "net_spin_moment_without_4f_moments_μB_per_formula_unit": 1.06}, "without_it_on_the_same_k_points": {"sizes_of_spin_moments_without_4f_moments_μB": {"Ho": 0.33, "Mn": 3.68}, "net_spin_moment_without_4f_moments_μB_per_formula_unit": 1.08}, "list_of_orders": [{"order": "parallel spins on Mn", "energy_meV_per_magnetic_atom": 0}, {"order": "spins opposed in none of the Mn–Mn pairs at 4.33 Å and 1/3 at 8.16 Å", "energy_meV_per_magnetic_atom": 39}, {"order": "spins opposed in none of the Mn–Mn pairs at 4.33 Å and 2/3 at 8.16 Å", "energy_meV_per_magnetic_atom": 82}, {"order": "spins opposed in all of the Mn–Mn pairs at 4.33 Å and none at 8.16 Å", "energy_meV_per_magnetic_atom": 203}]}, "structure": {"cell": {"a": 8.156, "c": 4.329}, "sites": [["Ho", "3f", 0.3993, 0, 0], ["Ho", "3g", 0.763, 0, 0.5], ["Mn", "1a", 0, 0, 0], ["Bi", "2d", "1/3", "2/3", 0.5]], "relaxed_in": "r²SCAN+rVV10", "starting_structure": "a calculated one from the Materials Project"}, "measured": ["The measured magnetic order of its Ho atoms is ferrimagnetic, by neutron diffraction (Morozkin et al., Journal of Alloys and Compounds, 2006). The calculation holds the 4f electrons of Ho in the core, and so leaves out their moments.", "A real order can be non-collinear, or repeat over a longer distance than any of the few arrangements that are calculated."], "ground_state": {"method": "r²SCAN+rVV10", "program": "our DFT code", "energy_above_hull_meV_per_atom": 0}, "notes_on_the_results": {"notes": ["By their coarse meshes of k-points, the list's energies can be several meV off.", "The polarisation is averaged over about 0.1 eV, and is negative since it favours the minority spin.", "The largest moments, on Mn, are outweighed by an opposed spin that is spread over the other atoms and between them.", "This is the lowest state found from six collinear starts. The list's distances and energies, per Mn, are from rougher runs with fewer k-points, on the structure relaxed from parallel spins. With the two compared states relaxed and with the full k-points, the best other state of short period whose large spins aren't parallel lies 77 meV per Mn higher. An order that turns over less often, as with two layers up and two down, lies closer to parallel spins, at +35 meV per Mn with the full k-points, but isn't counted as the best other state. The list leaves out further states, from +239 up."]}}